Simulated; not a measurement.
{"formula": "Sc2Zr2SbAs", "space_group": "I4mm", "property": "Mössbauer parameters", "of": {"nucleus": "121Sb"}, "method": {"name": "r²SCAN", "program": "dft", "known_error": "In our tests its isomer shifts missed 16 measured ones by 0.5 mm/s on average, and its quadrupole couplings missed 83 measured ones of various elements, three of them Sb's, by 10% in the median."}, "notes": ["The parameters are for atoms at rest. Velocities are for the γ ray of 37.13 keV. The coupling is eQVzz, for the ground level's tabulated quadrupole moment Q of −543 mb (Stone, IAEA, INDC(NDS)-0833, 2021).", "The isomer shift is against InSb, from the density at the nucleus by a straight line that is fitted to the measured shifts of 16 sites. In our tests that line put InSb itself at +0.47 mm/s, and not at zero. How well it ranks similar crystals hasn't been tested.", "Spin–orbit coupling is left out, which can move the gradients at and beside Sb. In our tests it moved some heavy elements' by next to nothing, and Bi's in Bi₂Se₃ by over half."], "structure": {"cell": {"a": 4.063, "c": 15.611}, "sites": [["Sc", "2a", 0, 0, 0], ["Sc", "2a", 0, 0, 0.3547], ["Zr", "4b", 0, 0.5, 0.1682], ["Sb", "2a", 0, 0, 0.8141], ["As", "2a", 0, 0, 0.5331]], "relaxed_in": "r²SCAN", "starting_structure": "a calculated one from the Open Quantum Materials Database"}, "values": {"sites": {"Sb": {"isomer_shift_mm_per_s": 2.13, "quadrupole_coupling_mm_per_s": -0.84, "Vzz_1e21_V_per_m2": 1.92, "asymmetry": 0, "Vzz_axis": "along c (towards a neighbouring Sc)"}}}, "ground_state": {"method": "r²SCAN", "program": "dft", "energy_above_hull_meV_per_atom": 61, "magnetic_order": "none"}, "notes_on_the_results": {"notes": ["By Löwdin's projections, Sb's valence shell holds 1.50 s and 3.96 p electrons, of which the p orbital along the axis of Vzz holds 1.31 electrons, and the two across it 1.32 each on average. These counts move charge from anions to cations, so they compare only between sites with like neighbours, and to about 0.03 electron. In our tests an imbalance of under 0.2 electron followed the gradient poorly. In a few test crystals an s electron was worth about −19 mm/s of shift, and a p electron +1."]}, "run_times": {"this_property": ["r²SCAN single point with electric field gradients (6 atoms, 3,087 k-points): 17 s on 16 vCPUs (Intel Xeon).", "r²SCAN single point with electric field gradients (6 atoms, 1,600 k-points): 64 s on 4 vCPUs (Intel Xeon).", "r²SCAN single point (6 atoms, 800 k-points): 43 s on 4 vCPUs (Intel Xeon).", "Together these used 12 vCPU-minutes."]}}